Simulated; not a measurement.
{"material": "amorphous SiO₂/largely crystalline HfO₂ with an oxide layer of 75% Ta and 25% Nb", "family": "dipole layers between amorphous silica and largely crystalline hafnia", "design": {"dopant": "Ta", "codopant": "Nb", "share": 25}, "added_cations_1e14_per_cm2": {"Nb": 1.81, "Ta": 5.44}, "method": "Learned potentials made this structure. NEP89 quenched the two films, and PET-MAD relaxed them, and then, with every mass set to 25 u, melted the middle of the stack at 5000 K, held it at 3200 K for 4.5 ps, cooled it to 1400 K in 9 ps and then to 100 K, and relaxed it. r²SCAN at 500 eV (PAW, Γ point, dipole correction) then relaxed it for up to 12 steps, towards 0.12 eV/Å. Atoms tagged 0 stayed where the potentials put them, and those tagged 2 moved as one body. The undoped stacks' and crystalline oxides' values were calculated beforehand in the DFT code, with the same PAW files. A threshold shift is the vacuum step of a blank, which is the same stack with a layer of HfO₂, less this stack's.", "check_against_measurements": "This method missed its check: for six elements, differences between mean shifts were 0.32 V off, where 0.25 was allowed and predicting no change gives 0.44. That supports a large change's direction, and not its size. The other quantities are unchecked. No measured shift was compared for Nb.", "limits": "There is no silicon channel, gate metal or fixed charge, and the layer was put at the interface by hand. The potentials have no explicit long-range electrostatics. PET-MAD's energies favour large dipoles more than r²SCAN's do, so it probably exaggerates differences between layers. The slab's free faces can set its gap. The melt's height is fixed by an assumed volume for each oxide, which the added thickness mostly repeats.", "note": "This is one small glass. Its step scatters from glass to glass by 0.6 to 1.2 V, depending on the layer, so only the mean of many is a prediction. A state's shares are as the DFT code divides it among the atoms, and another division would give other shares.", "zero_of_the_shifts": "The blank only adds HfO₂ to HfO₂, which should shift nothing, yet its vacuum step lies 0.26 ± 0.05 V from that of the stack with no layer, for an unknown cause. So the zero of these shifts is unsure by about that much, and those from the blank were mostly more negative than the measured ones. This layer's mean shift is negative from the blank and positive from the stack with no layer, so the calculation doesn't show which way it moves a threshold.", "threshold_shift_of_all_cells_V": {"mean": -0.196, "standard_error": 0.076, "cells": 127, "mean_from_the_stack_with_no_layer": 0.067}, "r2SCAN": {"vacuum_step_hafnia_less_silica_eV": -0.878, "slab_gap_eV": 3.322, "highest_filled_state_shares": {"Si": 0.0, "O": 0.94, "Hf": 0.05, "Ta": 0.01, "Nb": 0.0}, "lowest_empty_state_shares": {"Si": 0.0, "O": 0.32, "Hf": 0.06, "Ta": 0.04, "Nb": 0.58}, "threshold_shift_V": -0.389, "largest_force_left_eV_per_angstrom": 0.058, "dopants": {"Nb": {"effective_coordination_number": 5.54, "oxygen_bond_angstrom": 1.967, "share_of_its_oxygens_on_Si": 0.0, "share_of_its_oxygens_on_Hf": 0.9}, "Ta": {"effective_coordination_number": 4.74, "oxygen_bond_angstrom": 1.92, "share_of_its_oxygens_on_Si": 0.15, "share_of_its_oxygens_on_Hf": 0.69}}, "Si_O_Si_bridges": 45, "oxygens_on_one_Si": 6, "O_O_bonds": 0}, "structure_from_the_learned_potentials": {"cell_angstrom": [10.5, 10.5, 30.0], "elements": "Si O Si O O O O O O Si O O Si O O O Si O O O Si O O O Si O O O O O Si O Si Si Si Si Si Si O O O O O Si Si O O O Si O O Si O Si Si O O Si O Si O O O O Si O O O O O Si O O O O Hf O O O O Hf O O Hf O Hf Hf O O O O O Hf O Hf O Hf O Hf Hf Hf O Hf O Hf O Hf O Hf O O Hf O O Hf O Hf O O O O O O Hf Hf Hf Hf O O O O Hf O O O O O O O O O Hf O O Ta O O O O Ta O Nb O Nb O Ta O O O O Ta O O O O O O O O Ta Ta O", "tags": "1101011001111011100000001111101011110001110010010010100110011011100100011222211212221212111121121112121222112221121122111211122112222222111122121111111111111111111111111111", "positions_angstrom": [[9.023, 4.085, 13.606], [6.747, 0.754, 12.469], [9.562, 9.841, 6.626], [8.845, 5.25, 12.472], [8.583, 8.67, 6.018], [9.538, 9.649, 15.756], [1.812, 1.735, 12.108], [3.155, 3.699, 8.181], [9.185, 4.072, 5.921], [3.914, 6.635, 10.945], [2.752, 10.368, 10.34], [0.306, 10.145, 11.309], [7.766, 8.309, 9.847], [2.905, 9.26, 7.914], [4.037, 7.965, 9.977], [6.259, 3.383, 12.321], [2.8, 8.962, 9.5], [1.441, 1.63, 7.617], [7.373, 2.01, 6.1], [2.531, 6.176, 7.631], [7.741, 3.559, 6.552], [5.068, 5.57, 7.911], [2.299, 7.861, 5.69], [6.284, 1.317, 8.372], [1.8, 0.19, 11.652], [1.452, 2.98, 9.943], [9.314, 8.766, 9.715], [5.143, 5.669, 11.457], [8.686, 2.652, 12.904], [8.574, 0.166, 7.643], [6.326, 9.733, 12.066], [7.752, 3.458, 8.208], [3.524, 8.702, 12.979], [6.829, 2.611, 9.222], [5.19, 4.021, 11.286], [7.364, 2.199, 12.072], [7.122, 0.737, 7.116], [2.515, 6.272, 6.013], [0.587, 4.054, 7.636], [2.276, 9.706, 12.852], [5.667, 3.591, 9.788], [3.173, 5.559, 9.993], [2.121, 0.061, 5.712], [1.067, 1.28, 6.048], [8.818, 6.87, 12.348], [4.037, 5.784, 5.536], [10.129, 0.573, 5.713], [1.412, 8.194, 9.91], [3.575, 5.255, 8.465], [0.416, 9.106, 7.138], [4.347, 1.565, 16.877], [7.108, 8.424, 6.717], [10.243, 7.541, 11.88], [5.492, 5.781, 6.35], [1.964, 9.177, 6.588], [6.795, 9.427, 10.525], [4.729, 9.465, 12.22], [1.657, 3.068, 8.353], [7.347, 8.009, 8.276], [2.168, 3.161, 11.388], [7.839, 7.135, 11.033], [6.373, 9.893, 6.557], [3.144, 7.212, 12.275], [3.777, 3.274, 11.476], [0.074, 8.652, 10.706], [0.985, 2.749, 5.339], [1.237, 5.369, 5.465], [7.713, 2.136, 10.489], [6.233, 7.219, 6.084], [6.572, 4.59, 6.024], [0.334, 4.105, 6.036], [2.829, 4.95, 14.678], [0.663, 8.068, 17.144], [2.341, 8.114, 22.841], [0.578, 3.181, 24.656], [4.09, 7.0, 23.128], [5.835, 5.594, 22.642], [7.588, 9.448, 20.652], [4.167, 9.33, 20.9], [7.594, 0.374, 24.593], [2.527, 8.416, 16.036], [4.085, 3.185, 24.654], [0.584, 0.372, 24.599], [4.083, 1.75, 23.129], [9.144, 1.681, 19.074], [0.59, 6.998, 23.134], [9.323, 0.159, 20.494], [7.581, 3.184, 24.652], [7.518, 1.479, 21.032], [5.973, 9.544, 15.673], [7.401, 3.763, 17.602], [0.455, 4.146, 20.746], [9.332, 4.333, 24.229], [5.863, 6.304, 15.484], [5.931, 5.517, 20.545], [2.328, 0.337, 22.644], [7.63, 8.099, 19.143], [0.589, 6.77, 21.022], [7.333, 2.696, 19.394], [2.331, 4.332, 24.229], [5.678, 0.014, 20.605], [5.833, 2.865, 22.834], [9.454, 5.406, 20.421], [4.082, 5.624, 24.595], [0.579, 1.747, 23.127], [4.096, 8.433, 24.656], [4.082, 2.688, 18.737], [7.79, 4.293, 20.523], [5.834, 4.334, 24.223], [7.589, 8.433, 24.654], [5.84, 8.117, 22.832], [2.207, 5.351, 20.566], [0.635, 1.411, 20.846], [9.332, 5.593, 22.648], [0.73, 2.678, 19.17], [5.767, 1.354, 18.958], [9.342, 9.586, 24.225], [9.343, 8.115, 22.841], [4.132, 1.429, 21.042], [1.757, 10.304, 15.62], [7.522, 6.828, 20.892], [0.594, 8.43, 24.661], [1.011, 7.205, 14.683], [2.463, 10.316, 20.587], [6.842, 7.947, 14.947], [7.585, 1.749, 23.123], [5.842, 9.582, 24.224], [2.602, 3.581, 19.749], [4.074, 6.21, 20.886], [5.837, 0.341, 22.642], [7.58, 5.626, 24.601], [7.589, 7.0, 23.128], [4.086, 0.374, 24.598], [2.331, 2.861, 22.844], [9.338, 0.34, 22.638], [2.326, 5.589, 22.646], [8.025, 7.756, 16.586], [4.451, 4.263, 17.441], [5.48, 3.73, 19.816], [2.29, 8.858, 19.126], [0.584, 5.622, 24.606], [2.341, 9.583, 24.23], [7.423, 0.72, 17.048], [9.332, 2.868, 22.836], [9.825, 7.538, 15.834], [3.685, 9.723, 17.081], [6.134, 6.477, 18.648], [0.389, 9.338, 20.602], [0.61, 0.654, 17.924], [8.982, 3.977, 16.702], [8.733, 7.266, 14.014], [2.368, 0.857, 17.018], [2.014, 2.705, 17.41], [5.572, 0.038, 17.188], [2.864, 0.958, 18.985], [1.478, 5.465, 13.755], [8.143, 4.224, 14.946], [9.77, 5.773, 16.374], [6.958, 8.693, 13.1], [5.99, 9.324, 18.616], [5.037, 5.944, 17.124], [9.354, 6.954, 19.055], [1.631, 4.529, 12.076], [1.678, 6.268, 18.908], [9.907, 4.144, 18.486], [3.558, 6.986, 17.03], [9.61, 2.237, 16.388], [3.788, 8.304, 14.497], [9.079, 9.556, 18.592], [9.301, 0.397, 17.096], [0.745, 7.881, 19.205], [0.058, 4.271, 14.195]]}, "structure_after_r2SCAN": {"cell_angstrom": [10.5, 10.5, 30.0], "elements": "Si O Si O O O O O O Si O O Si O O O Si O O O Si O O O Si O O O O O Si O Si Si Si Si Si Si O O O O O Si Si O O O Si O O Si O Si Si O O Si O Si O O O O Si O O O O O Si O O O O Hf O O O O Hf O O Hf O Hf Hf O O O O O Hf O Hf O Hf O Hf Hf Hf O Hf O Hf O Hf O Hf O O Hf O O Hf O Hf O O O O O O Hf Hf Hf Hf O O O O Hf O O O O O O O O O Hf O O Ta O O O O Ta O Nb O Nb O Ta O O O O Ta O O O O O O O O Ta Ta O", "tags": "1101011001111011100000001111101011110001110010010010100110011011100100011222211212221212111121121112121222112221121122111211122112222222111122121111111111111111111111111111", "positions_angstrom": [[9.075, 4.01, 13.557], [6.775, 0.714, 12.461], [9.562, 9.841, 6.626], [8.975, 5.18, 12.412], [8.583, 8.67, 6.018], [9.568, 9.511, 15.667], [1.864, 1.699, 12.099], [3.155, 3.699, 8.181], [9.185, 4.072, 5.921], [3.969, 6.628, 10.915], [2.818, 10.346, 10.338], [0.362, 10.114, 11.278], [7.815, 8.272, 9.832], [2.905, 9.26, 7.914], [4.1, 7.945, 9.932], [6.293, 3.348, 12.305], [2.852, 8.945, 9.494], [1.441, 1.63, 7.617], [7.373, 2.01, 6.1], [2.531, 6.176, 7.631], [7.741, 3.559, 6.552], [5.068, 5.57, 7.911], [2.299, 7.861, 5.69], [6.284, 1.317, 8.372], [1.853, 0.154, 11.641], [1.467, 2.962, 9.941], [9.362, 8.733, 9.682], [5.191, 5.654, 11.43], [8.732, 2.584, 12.854], [8.574, 0.166, 7.643], [6.391, 9.686, 12.056], [7.752, 3.458, 8.208], [3.576, 8.659, 12.965], [6.836, 2.602, 9.218], [5.222, 4.003, 11.282], [7.389, 2.156, 12.053], [7.122, 0.737, 7.116], [2.515, 6.272, 6.013], [0.587, 4.054, 7.636], [2.337, 9.674, 12.834], [5.672, 3.574, 9.779], [3.191, 5.555, 9.993], [2.121, 0.061, 5.712], [1.067, 1.28, 6.048], [8.891, 6.802, 12.284], [4.037, 5.784, 5.536], [10.129, 0.573, 5.713], [1.471, 8.168, 9.897], [3.575, 5.255, 8.465], [0.416, 9.106, 7.138], [4.419, 1.447, 16.737], [7.108, 8.424, 6.717], [10.296, 7.51, 11.833], [5.492, 5.781, 6.35], [1.964, 9.177, 6.588], [6.857, 9.395, 10.515], [4.8, 9.408, 12.226], [1.657, 3.068, 8.353], [7.347, 8.009, 8.276], [2.196, 3.129, 11.381], [7.903, 7.063, 10.977], [6.373, 9.893, 6.557], [3.199, 7.196, 12.233], [3.8, 3.276, 11.475], [0.123, 8.625, 10.674], [0.985, 2.749, 5.339], [1.237, 5.369, 5.465], [7.724, 2.106, 10.468], [6.233, 7.219, 6.084], [6.572, 4.59, 6.024], [0.334, 4.105, 6.036], [2.867, 4.808, 14.66], [0.724, 7.933, 17.07], [2.422, 7.85, 22.714], [0.659, 2.917, 24.529], [4.171, 6.736, 23.0], [5.916, 5.33, 22.515], [7.66, 9.219, 20.541], [4.246, 9.117, 20.742], [7.675, 0.11, 24.466], [2.607, 8.286, 16.035], [4.167, 2.921, 24.527], [0.665, 0.108, 24.471], [4.165, 1.486, 23.002], [9.223, 1.528, 18.951], [0.671, 6.734, 23.007], [9.388, -0.034, 20.358], [7.663, 2.919, 24.525], [7.59, 1.261, 20.879], [6.059, 9.449, 15.542], [7.471, 3.671, 17.499], [0.52, 3.95, 20.633], [9.413, 4.069, 24.102], [5.908, 6.187, 15.352], [6.019, 5.321, 20.421], [2.409, 0.073, 22.517], [7.703, 7.919, 18.998], [0.692, 6.549, 20.894], [7.394, 2.508, 19.258], [2.413, 4.068, 24.102], [5.757, -0.202, 20.471], [5.915, 2.601, 22.707], [9.519, 5.216, 20.288], [4.163, 5.36, 24.468], [0.661, 1.483, 23.0], [4.177, 8.169, 24.529], [4.142, 2.536, 18.604], [7.87, 4.084, 20.384], [5.916, 4.07, 24.096], [7.67, 8.169, 24.526], [5.921, 7.853, 22.705], [2.303, 5.132, 20.452], [0.701, 1.194, 20.714], [9.414, 5.329, 22.521], [0.792, 2.516, 19.069], [5.813, 1.184, 18.836], [9.424, 9.322, 24.098], [9.424, 7.851, 22.713], [4.205, 1.189, 20.915], [1.806, 10.15, 15.542], [7.623, 6.597, 20.765], [0.676, 8.166, 24.534], [1.068, 7.098, 14.619], [2.553, 10.119, 20.442], [6.906, 7.825, 14.863], [7.666, 1.485, 22.996], [5.924, 9.318, 24.097], [2.676, 3.36, 19.674], [4.158, 6.002, 20.775], [5.918, 0.076, 22.515], [7.662, 5.362, 24.474], [7.671, 6.736, 23.001], [4.168, 0.11, 24.47], [2.412, 2.597, 22.717], [9.419, 0.076, 22.51], [2.407, 5.325, 22.519], [8.065, 7.62, 16.513], [4.494, 4.115, 17.314], [5.554, 3.55, 19.683], [2.392, 8.657, 18.973], [0.665, 5.358, 24.479], [2.422, 9.319, 24.102], [7.482, 0.673, 16.923], [9.413, 2.604, 22.708], [9.884, 7.452, 15.751], [3.766, 9.616, 16.993], [6.21, 6.312, 18.528], [0.448, 9.126, 20.434], [0.673, 0.508, 17.801], [9.056, 3.879, 16.602], [8.798, 7.164, 13.951], [2.437, 0.737, 16.9], [2.084, 2.58, 17.313], [5.654, -0.068, 17.065], [2.926, 0.791, 18.852], [1.499, 5.336, 13.773], [8.159, 4.17, 14.866], [9.827, 5.681, 16.301], [7.073, 8.629, 13.036], [6.086, 9.181, 18.459], [5.124, 5.779, 17.005], [9.451, 6.825, 18.951], [1.629, 4.489, 12.058], [1.792, 6.04, 18.779], [9.975, 4.007, 18.385], [3.675, 6.857, 16.976], [9.676, 2.137, 16.268], [3.833, 8.224, 14.472], [9.066, 9.464, 18.451], [9.358, 0.3, 16.989], [0.86, 7.655, 19.102], [0.097, 4.109, 14.203]]}, "run_times": ["melt and quench of 2 cells with the learned potential PET-MAD, 64 runs (172 atoms): 3,466 to 6,627 s each on 4 vCPUs (AMD EPYC, Intel Xeon).", "r²SCAN relaxation, 128 runs (172 atoms): 137 to 808 s each on 16 vCPUs (AMD EPYC, Intel Xeon).", "HSE06 single point, 4 runs (172 atoms): 474 to 618 s each on 16 vCPUs (AMD EPYC)."]}